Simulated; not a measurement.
{"formula": "Ti5NbGa4", "space_group": "P4/mmm", "property": "magnetic ground state among collinear orders", "method": {"name": "r²SCAN", "program": "dft", "known_error": "On metals with no moment on V to Ni or in an f shell in our tests, it told rightly whether a magnet has a net moment or is an antiferromagnet in 4 of 7, gave moments to 7 of 18 that have no magnetic order, and made weak magnets' moments several times too large. Its competing phases and elements may have used any of our builds. Put on one zero, their energies agreed within 0.13 meV per atom in nine of ten, but about one magnetic run in fifty ended in another state."}, "notes": ["The moments are spins alone, and a site's is that within a sphere whose radius is about 0.4 of its atom's shortest bond.", "A label such as Ti1 counts that element's sites, in the structure's order.", "The polarisation is averaged over about 0.1 eV.", "r²SCAN can give a metal moments that are too large, or that the real one lacks, and can choose the wrong order."], "caution": "Some of these results are doubtful; see the notes after them.", "structure": {"cell": {"a": 3.334, "c": 14.456}, "sites": [["Ti", "1a", 0, 0, 0], ["Ti", "2g", 0, 0, 0.193], ["Ti", "2g", 0, 0, 0.3935], ["Nb", "1d", 0.5, 0.5, 0.5], ["Ga", "2h", 0.5, 0.5, 0.0964], ["Ga", "2h", 0.5, 0.5, 0.2963]], "relaxed_in": "r²SCAN", "starting_structure": "a calculated one from the Alexandria database"}, "values": {"magnetic_order": "ferrimagnetic", "kind_of_order_is_decided_in_this_method": true, "net_moment_μB_per_formula_unit": 0.95, "magnetisation_T": 0.069, "site_moments_μB": {"Ti1": -0.58, "Ti2": 0.63}, "spin_polarisation_at_fermi_level_percent": 7, "list_of_orders": [{"order": "the ground state's order (spins opposed in all of the Ti1–Ti2 pairs at 2.79 Å, none of the Ti1–Ti1 pairs at 3.33 Å, none of the Ti2–Ti2 pairs at 3.33 Å, none at 5.58 Å and none at 8.87 Å)", "energy_meV_per_magnetic_atom": 0}, {"order": "spins opposed in all of the Ti1–Ti2 pairs at 2.79 Å, none of the Ti1–Ti1 pairs at 3.33 Å, none of the Ti2–Ti2 pairs at 3.33 Å, none at 5.58 Å and all at 8.87 Å", "energy_meV_per_magnetic_atom": 6.8}, {"order": "spins opposed in all of the Ti1–Ti2 pairs at 2.79 Å, all of the Ti1–Ti1 pairs at 3.33 Å, all of the Ti2–Ti2 pairs at 3.33 Å, none at 5.58 Å and none at 8.87 Å (0.4 μB on Ti)", "energy_meV_per_magnetic_atom": 17.7}]}, "ground_state": {"method": "r²SCAN", "program": "dft", "energy_above_hull_meV_per_atom": 117}, "notes_on_the_results": {"notes": ["By their coarse meshes of k-points, the list's energies can be several meV off.", "In a separate calculation of its elastic constants at 0 K, a strain lowered the structure's energy, so it came out mechanically unstable. These values are for it undistorted.", "Spins are opposed in all of the Ti1–Ti2 pairs at 2.79 Å and in none of the Ti1–Ti1 pairs at 3.33 Å.", "This is the lowest state found from 14 collinear starts. The list's distances and energies, per magnetic atom, are from rougher runs with fewer k-points, on the structure relaxed from parallel spins. Some spins of a parallel start turned over by themselves, so there is no relaxed parallel state to compare with. The list leaves out further states, from +18.1 up. The atoms that count as magnetic here are 3/5 of the Ti."]}}